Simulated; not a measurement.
{"property": "adsorption energy", "adsorbate": "CH2", "adsorbate_name": "methylene", "adsorbate_formula": "CH2", "surface": "bare Ru(0001)", "series": ["Adsorption of CHx on bare Ru(0001), changing the number of H", "Adsorption of CH2 on the close-packed faces of bare metals, changing the metal", "Adsorption of CH2 on the metals, nitrides and oxides that meet in selective deposition, changing the surface", "Adsorption of CH2 on Ru(0001), changing how the surface is ended"], "definition": "The energy of the slab with one adsorbate, less those of the relaxed clean slab and the free adsorbate, so that a negative one means binding. It has no zero-point, thermal or spin–orbit term.", "method": "Plane-wave PAW DFT, with a dipole correction and Gaussian smearing of 0.2 eV, extrapolated to none. r²SCAN+rVV10 relaxed the slabs at a cutoff of 570 eV with a shifted 2×2 mesh, and their energies are single points with a shifted 3×3 mesh. rev-vdW-DF2, vdW-DF2 and RPBE each relaxed the lowest structure and its references again, with no search of its own (so a looser form may be lower in it) and with the slab scaled to its own lattice, at 510 eV (570 for vdW-DF2). The free adsorbate is in a box, at Γ with 0.01 eV of smearing. The DFT code's cutoffs are the middle of a smooth edge, and its single points have its search for lower electronic states. The slab's runs have no spin, and that with the adsorbate was tested for a magnetic state.", "slab": "The slab was cut from the bulk crystal, with 4 atomic layers. The lowest 2 are held at the bulk's places. Its cell has 64 Ru, and one adsorbate on one side, which is 0.99 per nm².", "search": "The learned potential PET-MAD with D3 and another learned potential proposed poses from 208 starts and 24 further moves. DFT took a few steps in 9 trials, and went on to relax 4. The search was for the whole molecule, and didn't look for its reactions, whose products may lie much lower. Starts were put in contact, so a barrier may lie between the gas and a structure here.", "known_errors": "Against 21 measured energies of atoms, CH₃, CO and NO on late transition metals, most at a higher coverage than ours, r²SCAN+rVV10 failed our check. It missed them by 0.55 eV on average (23% of their mean), always binding too strongly, and changes between like cases by 0.14 eV (38%). The other methods' errors in the energies were 20% in rev-vdW-DF2, 8% in vdW-DF2 and 8% in RPBE. For CO and NO alone r²SCAN+rVV10's error was 51%, and it put CO on another site on 4 of 5 metals where it is measured on top. Against the RPA on its own structures, on Cu, Ru, Mo and TiN, r²SCAN+rVV10 bound molecules more strongly by 0.42 eV on average (44%, in 38 cases), and atoms and radicals by 0.45 eV (12%, in 17). rev-vdW-DF2 did so by 21% and 13%. In 70 random cases, two searches that were at least as thorough as this one differed by over 0.05 eV in five (by up to 1.2 eV, or about 50%), and in a sixth only one of them found a minimum with the molecule whole. So a lower structure is missed in a few per cent or more. In 25 cases, 1.3 to 2 times the area moved the energy by 0.02 eV on average (1%), and 0.19 at most. On ten metallic faces two more held layers moved CO's and O's energies by 0.06 eV on average (2%), and by 0.13 at most.", "adsorption_energy_eV": {"r²SCAN+rVV10": -4.6, "rev-vdW-DF2": -4.72, "vdW-DF2": -3.83, "RPBE": -4.09}, "agreement": "The 4 functionals agree on the sign. They span 0.89 eV, or 19% of r²SCAN+rVV10's value.", "in_r²SCAN+rVV10": {"geometry": {"about": "A bond here is a distance within 0.4 Å of the sum of two covalent radii, or 0.3 Å with H.", "binding": "Its C is bonded to 3 Ru of the surface; 1 of its H is bonded to 1 Ru of the surface.", "bonds_to_the_surface": {"adsorbate C (which had bonds to 2 H) to surface Ru": {"ang": [2.06, 2.06, 2.14], "bond_index_ICOBI": [0.65, 0.65, 0.34]}, "adsorbate H (which had bonds to 1 C) to surface Ru": {"ang": [1.8], "bond_index_ICOBI": [0.16]}}, "height_of_its_lowest_C_over_the_outermost_Ru_ang": 1.37, "its_most_changed_bonds_free_and_adsorbed_ang": {"C–H": [[1.078, 1.213], [1.078, 1.097]]}, "angles_free_and_adsorbed_deg": {"at its bonded C": [[134.1], [97.1]]}, "largest_move_in_the_slab_but_for_H_ang": {"Ru": 0.12}, "shortest_distance_to_its_periodic_images_ang": 9.44}, "parts_of_the_energy_eV": {"straining_the_slab": 0.19, "straining_the_adsorbate": 0.69, "joining_the_two_in_those_shapes": -5.48}, "rVV10's_term_within_the_whole_eV": -0.19, "bader_charges_e": {"net_on_the_adsorbate's_atoms": -0.49, "at_its_closest_bonds_before_and_after": {"adsorbate C (which had bonds to 2 H)": [-0.17, -0.56], "adsorbate H (which had bonds to 1 C)": [0.08, -0.02], "surface Ru": [-0.06, 0.12]}}, "dipole_of_the_free_adsorbate_debye": 0.57, "work_function_clean_and_covered_eV": [5.15, 4.91], "d_band_centre_of_the_clean_site_from_the_fermi_level_eV": {"Ru": -1.59}, "moments_muB": {"free_adsorbate": 2.0, "clean_slab": 0.0, "slab_with_the_adsorbate": 0.0, "of_which_on_the_adsorbate_by_hirshfeld": 0.0}, "vibrations": {"about": "Harmonic and unscaled. The slab is fixed. Modes against the surface are rough, and those under 100 cm⁻¹ aren't listed.", "free_per_cm": [3366, 3133, 1058], "adsorbed_per_cm": [3027, 1943, 1551, 671, 661, 508, 414, 367, 320], "change_of_zero_point_energy_on_adsorption_eV": 0.12}, "other_relaxed_structures": [{"binding": "Its C is bonded to 3 Ru of the surface; 1 of its H is bonded to 1 Ru of the surface.", "closest_bonds": ["adsorbate C (which had bonds to 2 H) to surface Ru, 2.07 Å", "adsorbate C (which had bonds to 2 H) to surface Ru, 2.07 Å"], "energy_from_the_same_zero_eV": -4.43}], "structure": {"about": "In Å, from the slab's nearest atom, with z along the outward normal.", "cell_ang": [[10.788, 0.0, 0.0], [-5.394, 9.343, 0.0], [0.0, 0.0, 23.0]], "adsorbate": ["C 0.00 -1.66 1.35", "H -0.01 -2.13 2.34", "H 0.01 -0.51 1.73"], "nearest_atoms_of_the_slab": ["Ru 0.00 0.00 0.00", "Ru 1.42 -2.39 0.05", "Ru -1.42 -2.40 0.05", "Ru 2.74 0.00 -0.04", "Ru -2.73 -0.01 -0.04", "Ru 0.00 -4.75 -0.03", "Ru 0.01 -1.60 -2.12", "Ru 1.35 2.31 -0.03", "Ru -1.35 2.31 -0.03", "Ru -1.34 0.75 -2.07"]}}, "as_the_other_functionals_relaxed_it": {"rev-vdW-DF2": {"lattice_longer_by_percent": 0.5, "bond_from_its_C_to_Ru_ang": 2.07}, "vdW-DF2": {"lattice_longer_by_percent": 3.6, "bond_from_its_C_to_Ru_ang": 2.12}, "RPBE": {"lattice_longer_by_percent": 1.4, "bond_from_its_C_to_Ru_ang": 2.08}}, "orbital_levels_from_the_vacuum_eV": {"about": "An empty level within 1.2 eV of the vacuum is left out.", "r²SCAN+rVV10": {"free_adsorbate": {"highest_filled": -6.16, "lowest_empty": -2.29}}}, "runs_below": "They are those on the slab with its adsorbate, and any that ran out of memory. The references' had like inputs, and are left out with their warnings. The first steps were stopped after six on purpose, which the DFT code can call a failure.", "run_times": ["relaxations with a learned potential, and not DFT (67 atoms): 20 s on one shared H100.", "search for poses with the learned potential PET-MAD-S 1.6.0 and D3 (67 atoms): 281 s on 16 vCPUs (AMD EPYC).", "r²SCAN+rVV10 first steps from several poses in the DFT code, 3 runs (67 atoms): 395 to 497 s each on 8 vCPUs (AMD EPYC, Intel Xeon).", "r²SCAN+rVV10 relaxation, 3 runs (67 atoms): 113 to 215 s each on 8 vCPUs (AMD EPYC).", "r²SCAN+rVV10 forces at displaced structures, for vibrations, in the DFT code (67 atoms): 1,080 s on 8 vCPUs (AMD EPYC).", "r²SCAN+rVV10 single point (67 atoms): 1,223 s on 16 vCPUs (AMD EPYC).", "r²SCAN+rVV10 single point (67 atoms): 283 s on 8 vCPUs (AMD EPYC).", "rev-vdW-DF2 relaxation (67 atoms): 141 s on 8 vCPUs (AMD EPYC).", "rev-vdW-DF2 single point (67 atoms): 71 s on 8 vCPUs (AMD EPYC).", "vdW-DF2 relaxation (67 atoms): 158 s on 8 vCPUs (AMD EPYC).", "vdW-DF2 single point (67 atoms): 83 s on 8 vCPUs (AMD EPYC).", "RPBE relaxation (67 atoms): 62 s on 8 vCPUs (AMD EPYC).", "RPBE single point (67 atoms): 60 s on 8 vCPUs (AMD EPYC)."]}